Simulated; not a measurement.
{"formula": "CaCuGe", "space_group": "P6_3/mmc", "property": "relaxed structure and formation energy", "method": {"name": "r²SCAN", "program": "dft", "known_error": "On alloys and other crystals with few anions or none in our tests, it missed measured formation enthalpies by 0.05 eV per atom and volumes by 1.5% on average. Its competing phases and elements may have used any of our builds. Put on one zero, their energies agreed within 0.13 meV per atom in nine of ten, but about one magnetic run in fifty ended in another state."}, "notes": ["The hull is built from a list of measured and predicted phases of these elements, in the same method. Most of those were relaxed by a learned potential and then loosely by DFT, which in a few left the potential's cell as it was.", "In our tests the cohesive energies of 22 transition metals missed by 0.4 eV per atom on average, and a compound carries its elements' errors in proportion.", "The states at the Fermi level are averaged over about 0.1 eV.", "The formation energy is relative to fcc Ca, fcc Cu and diamond Ge."], "caution": "Some of these results are doubtful; see the notes after them.", "structure": {"cell": {"a": 4.14, "c": 8.307}, "sites": [["Ca", "2a", 0, 0, 0], ["Cu", "2c", "1/3", "2/3", 0.25], ["Ge", "2d", "1/3", "2/3", 0.75]], "relaxed_in": "r²SCAN", "before_relaxation": {"source": "a calculated one from the Alexandria database", "space_group": "P6_3/mmc", "cell": {"a": 4.254, "c": 7.88}, "sites": [["Ca", "2a", 0, 0, 0], ["Cu", "2c", "1/3", "2/3", 0.25], ["Ge", "2d", "1/3", "2/3", 0.75]]}}, "values": {"formation_energy_eV_per_atom": -0.488, "energy_above_hull_meV_per_atom": 28, "cohesive_energy_eV_per_atom": 3.77, "band_gap_eV": 0.0, "states_at_fermi_level_per_eV_per_atom": 0.49, "unenhanced_sommerfeld_coefficient_mJ_per_K2_per_mol_of_atoms": 1.15, "density_g_per_cm3": 4.75, "volume_Å3_per_atom": 20.55, "magnetic_order": "ferromagnetic", "kind_of_order_is_decided_in_this_method": true, "net_moment_μB_per_formula_unit": 0.33, "dimensions_of_bonding": 3, "is_polar": false, "nearest_neighbours_Å": {"Cu–Ge": 2.39, "Ca–Cu": 3.17}, "neighbours": {"Ca": "6 Cu at 3.17 Å and 6 Ge at 3.17 Å", "Cu": "3 Ge at 2.39 Å and 6 Ca at 3.17 Å", "Ge": "3 Cu at 2.39 Å and 6 Ca at 3.17 Å"}, "lowest_mixture_of_other_formulas": [{"formula": "Ca3CuGe3", "space_group": "C2/m", "share_of_atoms": 0.778, "formation_energy_eV_per_atom": -0.66, "structure_is_from": "Alexandria"}, {"formula": "Cu", "share_of_atoms": 0.222}], "energy_above_that_mixture_meV_per_atom": 25}, "measured": ["Measured on CaCuGe (Pna21): volume 19.46 Å³/atom (diffraction)."], "notes_on_the_results": {"notes": ["DFT reaches this structure both by itself and after a learned potential has taken the relaxation's first steps. No distortion of lower symmetry was looked for, except any that an order of spins or orbitals brings, so the crystal may be unstable against one.", "The crystal lies 28 meV per atom above another structure of this formula, one from the Materials Project in space group Pnma. That structure has a formation energy of −0.515 eV per atom and 19.0 Å³ per atom, and is listed with 36 atoms in its primitive cell. On its own mesh of k-points, that structure's gap is zero in r²SCAN. The Materials Project or the COD lists a sample in that space group.", "DFT often gives a metal weak moments that the real one lacks, so this one's may not be real."]}, "run_times": {"relaxation_and_ground_state": ["The learned potential PET-MAD, first guess at the structure, which DFT may not use (6 atoms): 12 s on 4 vCPUs (AMD EPYC).", "r²SCAN single point, 10 runs (6 atoms): from 7 s (405 k-points, light settings) to 32 s (864 k-points, spin-polarised) on 4 vCPUs (Intel Xeon), summing to 2.7 min.", "r²SCAN single point, 3 runs (12 atoms, spin-polarised, light settings): from 8 s (243 k-points) to 23 s (250 k-points) on 16 vCPUs, summing to 52 s.", "r²SCAN relaxation, 2 runs (6 atoms): 6 s (405 k-points, spin-polarised, 6 steps) and 9 s (864 k-points, 5 steps) on 16 vCPUs.", "r²SCAN relaxation (6 atoms, 196 k-points, spin-polarised, 5 steps): 23 s on 4 vCPUs (Intel Xeon).", "r²SCAN single point with band energies (6 atoms, 864 k-points, bands at 158 k-points, spin-polarised): 20 s on 16 vCPUs (Intel Xeon).", "Together these used 36 vCPU-minutes."]}}